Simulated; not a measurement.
{"formula": "Mn(N2H5)Cl3·2H2O", "space_group": "P2_1/c", "property": "relaxed structure and formation energy", "method": {"name": "r²SCAN+U+rVV10 (U = 1.7 eV on Mn)", "program": "dft", "known_error": "On molecular and organic crystals with hydrogen in our tests, none with a Hubbard U, it put 14 formation energies 0.1 eV per atom below their measured enthalpies, and made volumes 5% too small, on average. Its competing phases and elements may have used any of our builds. Put on one zero, their energies agreed within 0.13 meV per atom in nine of ten, but about one magnetic run in fifty ended in another state."}, "notes": ["The hull is built from a list of measured and predicted phases of these elements, in the same method. Most of those were relaxed by a learned potential and then loosely by DFT, which in a few left the potential's cell as it was.", "The energies of the metals with a U, and of O₂, F₂ and Cl₂, each have a shift that is fitted to measured formation enthalpies.", "The formation energy leaves out zero-point energy, which matters with so much hydrogen, and in our tests those of compounds rich in N–H bonds lay 0.06 to 0.19 eV per atom below their measured enthalpies.", "A label such as N1 counts that element's sites, in the structure's order.", "Our list of phases has no other structure of this formula, so none was compared.", "In our tests on oxides of divalent Mn or Ni, the gap in r²SCAN with a U was mostly too narrow, by up to 1.8 eV.", "r²SCAN+U+rVV10 can choose the wrong magnetic order, or give one to a crystal that really has none."], "caution": "Some of these results are doubtful; see the notes after them.", "values": {"formation_energy_eV_per_atom": -0.884, "energy_above_hull_meV_per_atom": 83, "band_gap_eV": 4.63, "gap_is_direct": false, "least_direct_gap_eV": 4.64, "density_g_per_cm3": 2.07, "volume_Å3_per_atom": 10.87, "magnetic_order": "antiferromagnetic", "kind_of_order_is_decided_in_this_method": false, "net_moment_μB_per_formula_unit": 0.0, "dimensions_of_bonding": 0, "is_polar": false, "nearest_neighbours_Å": {"H–O": 0.98, "N–H": 1.03, "H–Cl": 2.15, "Mn–O": 2.17}, "neighbours": {"N1": "2 H at 1.03 Å (107° apart), 1 N at 1.44 Å and 1 Mn at 2.33 Å (N–N–Mn 119°)", "N2": "3 H (1 at 1.03 and 2 at 1.04 Å) and 1 N at 1.44 Å", "H1 and H2": "1 N at 1.04 Å, facing 1 Cl at 2.15 to 2.21 Å (N–H···Cl 158 to 167°)", "H3": "1 O at 0.98 Å, facing 1 Cl at 2.29 Å (O–H···Cl 146°)", "H4, H5 and H8": "1 N at 1.03 Å, facing 1 Cl at 2.29 to 2.39 Å (N–H···Cl 148 to 166°)", "H6, H7 and H9": "1 O at 0.98 Å, facing 1 Cl at 2.15 to 2.21 Å (O–H···Cl 167 to 172°)", "Mn": "2 O at 2.17 and 2.23 Å, 1 N at 2.33 Å and 3 Cl (1 at 2.47, 1 at 2.51 and 1 at 2.52 Å) [MnO₂NCl₃ octahedron, angles 84 to 97°]", "O1 and O2": "2 H at 0.98 Å (103 to 107° apart) and 1 Mn at 2.17 to 2.23 Å", "Cl1": "1 H at 2.15 Å (bonded to another atom) and 1 Mn at 2.51 Å", "Cl2 and Cl3": "2 H at 2.15 to 2.21 Å (bonded to other atoms) and 1 Mn at 2.47 to 2.52 Å"}, "lowest_mixture_of_other_formulas": [{"formula": "NH4Cl", "space_group": "P-43m", "share_of_atoms": 0.471, "formation_energy_eV_per_atom": -0.687, "structure_is_from": "the Materials Project"}, {"formula": "MnCl2·4H2O", "space_group": "P2_1/c", "share_of_atoms": 0.294, "formation_energy_eV_per_atom": -1.215, "structure_is_from": "the Materials Project"}, {"formula": "MnCl2·H2O", "space_group": "Pnma", "share_of_atoms": 0.118, "formation_energy_eV_per_atom": -1.381}, {"formula": "Mn(OH)Cl", "space_group": "P2_1/c", "share_of_atoms": 0.078, "formation_energy_eV_per_atom": -1.583, "structure_is_by_analogy": true}, {"formula": "N2", "share_of_atoms": 0.039}], "energy_above_that_mixture_meV_per_atom": 83}, "measured": ["Measured at an unlisted temperature: a = 5.541 Å, b = 13.971 Å, c = 11.174 Å and β = 117.04° (Chalmers et al., CrystEngComm, 2018; COD 7232132). The relaxed volume is 4.0% smaller. In the measured cell, the relaxed fractional coordinates put every atom but H within 0.15 Å of its measured place, and every H within 0.37 Å. A measured place of H is often rough, above all where it was found with X-rays, which hardly see H and put it too near the atom that it is bonded to.", "Measured: volume 11.33 Å³/atom (293 K, diffraction)."], "structure": {"cell": {"a": 5.433, "b": 13.735, "c": 11.071, "beta": 116.49}, "sites": [["N", "4e", 0.0193, 0.0157, 0.2853], ["N", "4e", 0.0185, 0.5751, 0.7196], ["H", "4e", 0.0763, 0.0651, 0.8845], ["H", "4e", 0.0898, 0.1279, 0.7572], ["H", "4e", 0.0937, 0.7091, 0.1311], ["H", "4e", 0.1198, 0.0009, 0.3866], ["H", "4e", 0.1825, 0.5284, 0.2369], ["H", "4e", 0.2063, 0.2162, 0.4753], ["H", "4e", 0.2469, 0.7467, 0.459], ["H", "4e", 0.2175, 0.5985, 0.7482], ["H", "4e", 0.3468, 0.6459, 0.4289], ["Mn", "4e", 0.222, 0.1517, 0.2401], ["O", "4e", 0.0879, 0.2275, 0.3791], ["O", "4e", 0.1846, 0.6824, 0.4191], ["Cl", "4e", 0.3392, 0.6127, 0.0555], ["Cl", "4e", 0.3551, 0.0504, 0.0947], ["Cl", "4e", 0.3911, 0.1885, 0.6944]], "relaxed_in": "r²SCAN+U+rVV10 (U = 1.7 eV on Mn)", "before_relaxation": {"source": "a measured one from the Crystallography Open Database", "space_group": "P2_1/c", "cell": {"a": 5.541, "b": 13.971, "c": 11.174, "beta": 117.04}, "sites": [["N", "4e", 0.0206, 0.0129, 0.2788], ["N", "4e", 0.0468, 0.5766, 0.7225], ["H", "4e", 0.029, 0.0718, 0.8666], ["H", "4e", 0.0356, 0.1225, 0.7545], ["H", "4e", 0.0755, 0.6971, 0.1368], ["H", "4e", 0.0895, 0.0052, 0.3673], ["H", "4e", 0.1555, 0.5248, 0.2521], ["H", "4e", 0.1869, 0.2051, 0.4599], ["H", "4e", 0.2149, 0.7418, 0.4226], ["H", "4e", 0.2216, 0.591, 0.7539], ["H", "4e", 0.3011, 0.656, 0.4018], ["Mn", "4e", 0.2229, 0.1507, 0.2393], ["O", "4e", 0.0807, 0.2201, 0.3768], ["O", "4e", 0.1827, 0.6818, 0.4208], ["Cl", "4e", 0.3474, 0.6105, 0.0574], ["Cl", "4e", 0.3484, 0.0545, 0.0908], ["Cl", "4e", 0.3783, 0.1894, 0.7011]]}}, "notes_on_the_results": {"notes": ["DFT reaches this structure both by itself and after a learned potential has taken the relaxation's first steps. No distortion of lower symmetry was looked for, except any that an order of spins or orbitals brings, so the crystal may be unstable against one.", "The lowest orders that were compared lie within 1 meV per magnetic atom of each other, so in this method the crystal would order only below about 10 K, if at all, unless other pairs of spins couple more strongly.", "The strongest bonds, judged by their lengths, form separate MnO₂N₂H₉Cl₃ groups, and the shortest contact between those is H–Cl at 2.15 Å. Between atoms other than H it is N–O at 2.88 Å.", "The formation energy is relative to N₂ molecules, H₂ molecules, Mn's fitted energy, O₂'s fitted energy and Cl₂'s fitted energy.", "The relaxed crystal is itself among the listed phases, and the Materials Project or the COD lists a sample in its space group.", "The magnetic order is undecided, since the lowest states are too close to rank with confidence.", "The gap depends on the order: in r²SCAN+U+rVV10 and on the same k-points, another state, with a net moment of 2.5 μB per formula unit, has a gap that is 0.20 eV narrower.", "Occupations of the d shells' natural orbitals, out of 1 for each spin, with U = 1.7 eV on Mn: Mn, majority 1.00 × 3, 0.99 × 2 and minority 0.09 × 2, 0.02 × 3.", "The band gap is indirect, from the zone-boundary point k = (0.5, 0, 0) to Γ. The least direct gap lies at Γ. Here k is in the reciprocal axes of the conventional cell."]}, "run_times": {"relaxation_and_ground_state": ["The learned potential PET-OMat, first guess at the structure, which DFT may not use (68 atoms): 32 s on 4 vCPUs (AMD EPYC).", "r²SCAN+U+rVV10 single point, 17 runs (spin-polarised): from 9 s (68 atoms, 8 k-points, light settings) to 27 s (136 atoms, 6 k-points, light settings) on 16 vCPUs, summing to 4.3 min.", "r²SCAN+U+rVV10 relaxation, 5 runs (68 atoms, spin-polarised): from 35 s (8 k-points, 8 steps) to 2.7 min (60 k-points, 2 steps) on 16 vCPUs, summing to 6.9 min.", "r²SCAN+U+rVV10 single point with band energies, 2 runs (68 atoms, 60 k-points, spin-polarised): 90 s (bands at 20 k-points) and 4.9 min (bands at 46 k-points) on 16 vCPUs.", "Together these used 4.7 vCPU-hours."]}}